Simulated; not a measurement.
{"step": "Mo(NH3)F* → Mo(NH3)* + F*", "face": "β-Mo₂N(001)", "about": "Part of a network of reactions for the thermal atomic layer deposition of Mo2N on itself. The slab was cut from the crystal at rev-vdW-DF2's lattice (a = 4.244, c = 7.987 Å), and is 10.3 Å thick, with its lowest 67% of atoms held and Mo and N outermost. In rev-vdW-DF2 it had the lowest surface energy of 12 endings with the film's own formula, of 8 low-index faces that aren't polar, each in its smallest cell. In rev-vdW-DF2's tests of this slab with Cl, CO and an adatom, a finer k-mesh than the energies' moved an energy of adsorption by up to 0.03 eV (1.3%), a wider cell (where the site was the same) by 0.01 eV (0.4%), and more held layers by 0.01 eV (0.6%), where the percentages are of those energies' mean size. In rev-vdW-DF2 3.5% of the bulk crystal's phonon modes are imaginary, down to 125i cm⁻¹, so it may distort, though this slab didn't. By that functional's static energies this ending would take up more N wherever the film is stable, so a lone fragment here binds to a face that would probably be partly covered. Vibrations are taken on a rigid slab, so by the reduced mass the stretch of a bond to one of its N, other than H's, can be a quarter or more too low. The film is taken to be this form of the crystal, though it may grow in another, or be amorphous.", "method": "Plane-wave PAW DFT in our DFT code. rev-vdW-DF2 made the structures and vibrations, from starts that learned potentials proposed, and r²SCAN+rVV10, optB88-vdW and RPBE are single points on those structures. optB88-vdW is close kin to rev-vdW-DF2, so their agreement shows little, and RPBE has no dispersion, so it binds large fragments too weakly. A star marks what is adsorbed. Each fragment is alone in its cell on a clean face, where a film that grows is crowded and rough. Energies are electronic, with no zero-point energy unless they say so. The slab is Mo72N36, with its lowest 72 atoms held, in a cell of 1.08 nm² by 27.5 Å, with a dipole correction. Its k-mesh is 2×2 shifted for structures and 3×3 shifted for energies, which are extrapolated from a Gaussian smearing of 0.2 eV. Each energy had a search for lower electronic states. rev-vdW-DF2's also tested for a magnet, and the other methods have spin only where it found one. Wavenumbers are with the slab held still, so by the reduced mass the stretch of a bond to one of its atoms is too low, by up to about half where that atom is much the lighter. Reactants and products are each at their lowest found, and apart, from runs that aren't among those timed here. Atoms count as bonded within 1.22 times the sum of their covalent radii plus 0.1 Å, and hollows of different stacking aren't told apart.", "search": "The learned potential PET-MAD began 18 scans and 40 guesses with the bonds half made, and refined the lowest, which it also tried at 24 other places. Another learned potential climbed from 32 copies of the lowest tops. DFT tried 2 of the lowest paths, and a lower one may exist. Moves between sites and conformers are taken to be faster than the step. One calculator jumped between all these structures, which is the likely cause of any warning on its trajectory's energy.", "known_errors": ["Against 15 barriers of small molecules on Ru, Rh, Ir and NiAl, derived from measurements (three are those of functionals that match molecular beams, one of them RPBE), the mean absolute error was 0.41 eV (46% of the mean size) in rev-vdW-DF2, 0.50 (55%) in r²SCAN+rVV10, 0.35 (39%) in optB88-vdW and 0.16 (18%) in RPBE. On average rev-vdW-DF2 put the 7 from the gas 0.56 eV (77%) too low, the 5 splittings on the surface 0.29 eV (31%) too low and the 3 recombinations 0.28 eV (22%) too high. In rev-vdW-DF2, 29 differences between them of over 0.2 eV (0.87 on average) were 58% off, and 86% had the right sign. So rev-vdW-DF2 missed our pass mark (0.2 eV and 25%, with differences under 50% off and 85% right in sign). RPBE met it. Trends between faces are barely tested. No measured case had a halogen, a precursor or a large ligand, or was on Mo or a silicide.", "In all 26 whole reactions that were checked against tabulated enthalpies (of metal halides, carbonyls and RuO₄), all four methods put the way from the gaseous precursor to the film too far uphill, by a mean 1.6 to 1.9 eV a molecule (47% to 57% of the mean size). Their spread doesn't show this error, and how it's shared among the steps is unknown.", "A random 162 steps were searched again on PET-MAD alone, about three times as hard and from another seed. In rev-vdW-DF2 its top was over 0.1 eV lower (about 14% of a typical barrier) in 24, and that much higher in 11. Only 10 of the lower ones were converged saddles that lead to the products, and those were at most 0.5 eV lower.", "As a test of the program alone, VASP made r²SCAN+rVV10 single points on the same structures for 1099 steps of smaller fragments without spin. Its barriers differed from our DFT code's by a mean 0.004 eV (0.6% of their mean size), and by at most 0.03."], "outcome": "The top is a saddle that was converged on DFT's forces, with a negative curvature along its mode. DFT relaxations from its two sides gave the structures before and after it. Those could stop at 0.05 eV/Å, so either may be a shelf and no true minimum.", "top_above_the_reactants_eV": {"rev-vdW-DF2": 0.51, "r²SCAN+rVV10": 0.61, "optB88-vdW": 0.48, "RPBE": 0.52, "range": "0.13 eV, 25% of their mean size (0.13 eV without RPBE)"}, "reaction_energy_eV": {"rev-vdW-DF2": 0.21, "r²SCAN+rVV10": 0.3, "optB88-vdW": 0.19, "RPBE": 0.14, "range": "0.16 eV, 76% of their mean size (0.11 eV without RPBE)", "signs": "agree"}, "rates": {"about": "By transition-state theory, at kT/h over the highest in free energy of the top and the two sides, with no tunnelling, diffusion or count of equivalent paths. Where two fragments meet, a constant is per site, and is to be multiplied by both coverages. The adsorbate's atoms vibrate harmonically on a rigid slab, with imaginary modes and those under 50 cm⁻¹ raised to that, which understates the entropy of what is loosely bound.", "°C": [200, 300, 400], "forward": {"rev-vdW-DF2_zero_point_change_to_the_top_eV": -0.01, "rev-vdW-DF2_prefactor_over_the_top_at_300_°C_per_s": "1.5e+12", "log10_rate_constant_per_s": {"rev-vdW-DF2": [6.9, 7.8, 8.5], "r²SCAN+rVV10": [5.9, 7.0, 7.7], "optB88-vdW": [7.2, 8.1, 8.7], "RPBE": [6.8, 7.8, 8.4], "range": [1.3, 1.1, 1.0], "range_without_RPBE": [1.3, 1.1, 1.0]}}, "backward": {"rev-vdW-DF2_zero_point_change_to_the_top_eV": 0.0, "rev-vdW-DF2_prefactor_over_the_top_at_300_°C_per_s": "3.2e+11", "log10_rate_constant_per_s": {"rev-vdW-DF2": [8.3, 8.9, 9.3], "r²SCAN+rVV10": [8.3, 8.9, 9.2], "optB88-vdW": [8.5, 9.0, 9.4], "RPBE": [7.5, 8.2, 8.7], "range": [1.0, 0.8, 0.7], "range_without_RPBE": [0.2, 0.1, 0.2]}}}, "in_rev-vdW-DF2": {"apart": {"Mo(NH3)F*": "Mo to 5 Mo; F to 1 Mo", "Mo(NH3)*": "Mo to 5 Mo", "F*": "F to 1 Mo"}, "along_the_path": {"before": {"eV_against_the_top_on_the_structures_mesh": -0.51, "parting_Mo1–F2_Å": 2.16, "bonded": "Mo to 5 Mo; F to 1 Mo"}, "top": {"eV_against_the_top_on_the_structures_mesh": 0.0, "parting_Mo1–F2_Å": 3.24, "bonded": "Mo to 5 Mo; F to 1 Mo"}, "after": {"eV_against_the_top_on_the_structures_mesh": -0.51, "parting_Mo1–F2_Å": 4.11, "bonded": "Mo to 4 Mo; F to 1 Mo"}}, "at_the_top": {"bonds_to_the_slab_Å": {"Mo1–Mo(s)": [2.5, 2.51, 2.54, 2.62, 3.23], "F2–Mo(s)": [2.11]}, "own_bonds_Å": {"Mo1–N3": 2.23, "N3–H4": 1.04, "N3–H5": 1.02, "N3–H6": 1.02}, "bader_charge_e": -0.45, "bader_charges_e": {"Mo1": 0.2, "F2": -0.75, "N3": -1.11, "H4": 0.46, "H5": 0.38, "H6": 0.38}, "work_function_eV": {"clean": 4.15, "with_it": 3.29}, "d_band_centre_of_the_bonded_atoms_when_clean_eV": -0.33, "largest_move_of_a_slab_atom_Å": 0.2, "wavenumbers_cm-1": "56i 59 103 141 151 158 173 225 341 384 547 656 1190 1573 1605 3107 3381 3445", "structure_Å": "Mo1 0.00 0.00 1.16; F2 -2.50 -2.01 1.61; N3 -0.73 -0.50 3.20; H4 -1.52 -1.12 2.93; H5 -1.10 0.27 3.76; H6 -0.09 -1.04 3.80; Mo(s) 0.13 0.10 -2.07; Mo(s) -1.51 -1.49 -0.18; Mo(s) 1.59 1.53 -0.25; Mo(s) -1.37 1.56 -0.23; Mo(s) 1.54 -1.47 -0.23"}}, "notes_on_the_results": {"doubts": ["The minimum just after the top lies 0.21 eV below the products apart, so the way back from there is that much higher."]}, "run_times": ["a search for a fragment's poses with the learned potential PET-MAD (114 atoms): 768 s on 16 vCPUs (AMD EPYC).", "a search for a step's saddles with the learned potential PET-MAD (114 atoms): 2,011 s on 16 vCPUs (Intel Xeon).", "rev-vdW-DF2 search for a saddle and its ends in our DFT code, with the learned potential PET-MAD choosing the steps, 2 runs (114 atoms): 291 to 1,156 s each on 16 vCPUs (AMD EPYC).", "rev-vdW-DF2 relaxation of a slab in our DFT code (108 atoms): 56 s on 16 vCPUs (AMD EPYC).", "rev-vdW-DF2 single point on a slab in our DFT code, with a search for lower electronic states, 3 runs (108 to 114 atoms): 31 to 1,487 s each on 16 vCPUs (AMD EPYC, Intel Xeon).", "r²SCAN+rVV10 single point on a slab in our DFT code, with a search for lower electronic states, 2 runs (108 to 114 atoms): 227 to 340 s each on 16 vCPUs (AMD EPYC, Intel Xeon).", "optB88-vdW single point on a slab in our DFT code, with a search for lower electronic states, 2 runs (108 to 114 atoms): 95 to 152 s each on 16 vCPUs (Intel Xeon).", "RPBE single point on a slab in our DFT code, with a search for lower electronic states, 2 runs (108 to 114 atoms): 122 to 213 s each on 16 vCPUs (Intel Xeon).", "searches for saddles and their ends with a learned potential, and not DFT (114 atoms): 32 s on one shared H100.", "rev-vdW-DF2 force constants of an adsorbate by finite differences in our DFT code (114 atoms): 1,070 s on 16 vCPUs (AMD EPYC)."]}